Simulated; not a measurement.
{"formula": "MnSc2SnO6", "space_group": "R3", "property": "lattice thermal conductivity", "of": {"temperature_K": 600}, "method": {"name": "the phonons' Boltzmann equation with three-phonon, four-phonon and isotope scattering but none by spins, and wave-like tunnelling between branches, on forces from r²SCAN+U", "program": "The DFT code, phono3py 4.13 and FourPhonon 1.3, with our own scripts for the force constants", "known_error": "In our test of r²SCAN near 300 K on 44 crystals that are bonded in three dimensions, it lay typically 13% above single crystals' measured values and 50% above polycrystals', and one in ten was off by a factor of 2. None of those was a metal or a magnet, or held hydrogen."}, "notes": ["The crystal is taken as perfectly ordered, and any mixing of its elements on one kind of site, as in a solid solution, would usually lower the conductivity, and greatly if their masses differ widely.", "The conductivity is a mean over directions, for the perfect lattice as it is at 0 K, whether or not that survives to this temperature.", "The force constants were fitted to the forces in 70 randomly displaced supercells, with Born charges found by perturbation theory with PBEsol+U, on the crystal as relaxed in that, with a U of 3.9 eV on Mn.", "The strongest bonds set the cubic forces' share, which says little of a loosely held atom.", "The carriers' medians are weighted by the heat that each mode carries, and that of the free path needn't be the product of the other two. These medians follow whichever modes still carry the heat, so more scattering can raise them.", "Branches are counted from the lowest at each wavevector.", "The phonons' mesh has 1,089 wavevectors, and a listed mode's share of the heat is that of all its equivalent wavevectors together. The modes nearest Γ also stand for the longer waves that the mesh misses, so their shares, and those of the lowest frequencies, depend on the mesh.", "Tunnelling between branches is in the conductivity, and is left out of the shares of the heat and of the medians.", "An element's sites are numbered in the order in which the structure lists them.", "The heat capacity and the diffusivity too are the vibrations' alone.", "Wavevectors q are in the reciprocal axes of the conventional cell.", "The values leave out spin–orbit coupling.", "The remaining notes are on the crystal's structure and ground state.", "In our tests on oxides of divalent Mn or Ni, the gap in r²SCAN with a U was mostly too narrow, by up to 1.8 eV.", "r²SCAN+U can choose the wrong magnetic order, or give one to a crystal that really has none."], "values": {"conductivity_W_per_m_K": 4.4, "conductivity_by_axis_W_per_m_K": {"a": 4.4, "b": 4.4, "c": 4.5}, "isotopically_pure_conductivity_W_per_m_K": 4.4, "conductivity_in_100_nm_grains_W_per_m_K": 3.2, "conductivity_by_axis_within_one_100_nm_grain_W_per_m_K": {"a": 3.2, "b": 3.2, "c": 3.1}, "frequency_below_which_heat_is_carried_in_100_nm_grains_cm-1": {"50%": 84, "90%": 221}, "percent_of_heat_by_the_lowest_three_branches_in_100_nm_grains": 81, "lattice_thermal_diffusivity_mm2_per_s": 1.4, "isochoric_heat_capacity_MJ_per_m3_K": 3.25, "heat_carriers": {"median_free_path_nm": 31, "median_speed_km_per_s": 3.6, "median_lifetime_ps": 6.4, "percent_of_heat_capacity_that_carries_half_the_heat": 0.43}, "frequency_below_which_heat_is_carried_cm-1": {"50%": 70, "90%": 168}, "percent_of_heat_by_frequency_cm-1": {"0 to 50": 25, "50 to 100": 50, "100 to 150": 13, "150 to 200": 4, "200 to 250": 3, "250 to 300": 2, "over 300": 3}, "percent_of_heat_by_branch": {"1": 23, "2": 38, "3": 26, "4": 1, "5": 1, "6": 2, "7 to 30": 8}, "modes_that_carry_the_most_heat": [{"branch": 3, "at": "q = (1/11, 0, 0)", "equivalent_wavevectors": 6, "frequency_cm-1": 50, "speed_km_per_s": 7.5, "lifetime_ps": 19, "percent_of_heat": 8.8}, {"branch": 2, "at": "q = (1/11, 0, 1/3)", "equivalent_wavevectors": 6, "frequency_cm-1": 39, "speed_km_per_s": 3.8, "lifetime_ps": 42, "percent_of_heat": 5.1}, {"branch": 3, "at": "q = (0, 0, 1/3)", "equivalent_wavevectors": 2, "frequency_cm-1": 53, "speed_km_per_s": 6.7, "lifetime_ps": 24, "percent_of_heat": 4.0}, {"branch": 1, "at": "q = (0, 1/11, 1/3)", "equivalent_wavevectors": 6, "frequency_cm-1": 39, "speed_km_per_s": 3.8, "lifetime_ps": 29, "percent_of_heat": 3.5}, {"branch": 2, "at": "q = (1/11, 0, 0)", "equivalent_wavevectors": 6, "frequency_cm-1": 25, "speed_km_per_s": 3.9, "lifetime_ps": 29, "percent_of_heat": 3.4}, {"branch": 1, "at": "q = (1/11, 0, 0)", "equivalent_wavevectors": 6, "frequency_cm-1": 24, "speed_km_per_s": 3.8, "lifetime_ps": 27, "percent_of_heat": 3.1}, {"branch": 2, "at": "q = (0, 1/11, 1/3)", "equivalent_wavevectors": 6, "frequency_cm-1": 40, "speed_km_per_s": 3.8, "lifetime_ps": 24, "percent_of_heat": 2.9}, {"branch": 3, "at": "q = (1/11, 0, 1/3)", "equivalent_wavevectors": 6, "frequency_cm-1": 72, "speed_km_per_s": 6.8, "lifetime_ps": 6.3, "percent_of_heat": 2.4}], "heat_capacity_weighted_anharmonic_linewidth_percent_of_frequency": 3.8, "cubic_forces_at_classical_thermal_displacements_percent_of_harmonic": 22, "four_phonon_percent_of_heat_carrying_phonons_scattering": 10, "tunnelling_percent_of_conductivity": 13}, "structure": {"cell": {"a": 5.352, "c": 14.373}, "sites": [["Mn", "3a", 0, 0, 0], ["Sc", "3a", 0, 0, 0.2164], ["Sc", "3a", 0, 0, 0.7188], ["Sn", "3a", 0, 0, 0.5111], ["O", "9b", 0.0044, 0.3122, 0.1152], ["O", "9b", 0.0486, 0.6811, 0.2781]], "relaxed_in": "r²SCAN+U (U = 1.7 eV on Mn)", "starting_structure": "a calculated one from the Alexandria database"}, "ground_state": {"method": "r²SCAN+U", "program": "dft", "energy_above_hull_meV_per_atom": 35, "magnetic_order": "antiferromagnetic"}, "notes_on_the_results": {"notes": ["The forces are those of the antiferromagnetic state that was calculated, at 0 K. Its spins then have less symmetry than the crystal, so the fit averages the force constants over their domains, and misses the harmonic forces by 0.4%. Heat that the spins carry is left out, and so is their scattering of phonons. That scattering would lower the lattice's part, above all where the spins are disordered. In our test at 300 K, MnF₂, MnO and MnTe, and NiO and Fe₂O₃ with a U, came out at 0.7 to 1.4 times their measured conductivities, but Cr₂O₃ at 3.4 times.", "The conductivity would be 10% higher without four-phonon scattering, and unchanged in the relaxation-time approximation.", "Our own correction for the longest sound waves, which phono3py's mesh samples poorly, gives 14% of the conductivity.", "The grains' walls are taken to scatter every phonon. The conductivity in grains includes 0.57 W/(m K) of tunnelling, which was calculated again with the walls' scattering added to the modes' widths. The values by axis within one grain include tunnelling.", "Tunnelling isn't calculated again for the mean values without four-phonon scattering and with one isotope of each element, but is held at 0.56 W/(m K).", "By the fitted force constants, the lowest optical mode at Γ is 150 cm⁻¹, moving the atoms mostly along c, with 64% of its kinetic energy on Mn, 18% on Sn and 14% on Sc; and the lowest mode of the waves that double the cell, at q = (0, 0, 3/2), is 106 cm⁻¹, moving the atoms mostly perpendicular to c, with 55% of its kinetic energy on Sn, 22% on O (13% on O1) and 18% on Sc (15% on Sc1). A mode can be low because its atoms are heavy, so these shares needn't show which atom is held most loosely.", "A separate calculation of its harmonic spectrum, by frozen waves, found no imaginary mode at its own wavevectors."]}, "run_times": {"this_property": ["Drawing of randomly displaced supercells: 2 s on 4 vCPUs (AMD EPYC).", "r²SCAN+U single point, 74 runs (spin-polarised): from 12 s (60 atoms, 6 k-points) to 45 s (100 atoms, 2×2×2 k-mesh) on 16 vCPUs, summing to 29 min.", "PBEsol+U single point (20 atoms, 36 k-points, spin-polarised): 31 s on 4 vCPUs (AMD EPYC).", "PBEsol+U single point (20 atoms, 168 k-points, spin-polarised): 21 s on 16 vCPUs (AMD EPYC).", "PBEsol+U relaxation (20 atoms, 36 k-points, spin-polarised, 6 steps): 14 s on 16 vCPUs (AMD EPYC).", "PBEsol+U single point with band energies, 2 runs (20 atoms, 168 k-points, spin-polarised): 17 s (bands at 7 k-points) and 49 s (bands at 144 k-points) on 16 vCPUs (AMD EPYC).", "PBEsol+U DFPT permittivity and Born charges with their ground state (20 atoms, 64 k-points, further k-points of its own for the field's response, spin-polarised): 61 s on 16 vCPUs (AMD EPYC).", "phono3py and FourPhonon, phonon Boltzmann transport with three-phonon scattering and randomly sampled four-phonon processes, after a fit of force constants to given forces (10 atoms, 1,089 three-phonon q-points): 3.5 min on 16 vCPUs (AMD EPYC).", "Together these used 9.4 vCPU-hours."]}}